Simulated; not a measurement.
{"formula": "SrPu4S8", "space_group": "C2/m", "property": "magnetic ground state among collinear orders", "method": {"name": "r²SCAN+rVV10", "program": "dft", "known_error": "On compounds of Ce, Yb and the actinides in our tests, it told rightly whether a magnet has a net moment or is an antiferromagnet in 29 of 41, and gave moments to 30 of 43 that have no magnetic order."}, "notes": ["The moments are spins alone, and a site's is that within a sphere whose radius is about 0.4 of its atom's shortest bond.", "A label such as Pu1 counts that element's sites, in the structure's order.", "The values with spin–orbit coupling rest on a further run, with no atom moved and the spins started along c. All the others leave it out. A small change in an actinide's spin doesn't show that the coupling matters little.", "The polarisation is averaged over about 0.1 eV.", "A partly filled 5f shell has several states in r²SCAN, and a calculation can end in one that is up to 0.1 eV per atom above the lowest, with another gap and another ranking of the magnetic orders.", "The moments on plutonium are the spins alone, without the orbital moment, which opposes the spin and is usually as large or larger. The real moments on plutonium, and their order, may be quite different, or they may vanish. With five 5f electrons plutonium's real moment is about 1 μB at most, and with six it is zero, so a larger spin here doesn't mean a larger real moment.", "r²SCAN+rVV10 can give a metal moments that are too large, or that the real one lacks, and can choose the wrong order."], "caution": "Some of these results are doubtful; see the notes after them.", "values": {"magnetic_order": "ferromagnetic", "kind_of_order_is_decided_in_this_method": false, "net_moment_μB_per_formula_unit": 18.0, "magnetisation_T": 0.54, "site_moments_μB": {"Pu1": 4.41, "Pu2": [4.37, 4.29], "S1": -0.11, "S2": -0.13, "S3": -0.09}, "spin_polarisation_at_fermi_level_percent": 100, "whole_band_gap_of_the_insulating_spin_eV": 3.2, "with_spin_orbit": {"sizes_of_spin_moments_μB": {"Pu": 4.17}, "net_spin_moment_μB_per_formula_unit": 17.38}, "without_it_on_the_same_k_points": {"sizes_of_spin_moments_μB": {"Pu": 4.37}, "net_spin_moment_μB_per_formula_unit": 18.0}, "list_of_orders": [{"order": "spins opposed in none of the Pu1–Pu1 pairs at 3.98 Å, none of the Pu1–Pu2 pairs at 4.10 Å and half of the Pu2–Pu2 pairs at 6.21 Å", "energy_meV_per_magnetic_atom": -7.7}, {"order": "parallel spins", "energy_meV_per_magnetic_atom": 0}, {"order": "spins opposed in none of the Pu1–Pu1 pairs at 3.98 Å, half of the Pu1–Pu2 pairs at 4.10 Å and all of the Pu2–Pu2 pairs at 6.21 Å", "energy_meV_per_magnetic_atom": 16.8}, {"order": "spins opposed in all of the Pu1–Pu1 pairs at 3.98 Å, none of the Pu1–Pu2 pairs at 4.10 Å and all of the Pu2–Pu2 pairs at 6.21 Å", "energy_meV_per_magnetic_atom": 20}]}, "structure": {"cell": {"a": 13.938, "b": 8.111, "c": 9.675, "beta": 134.66}, "sites": [["Sr", "2a", 0, 0, 0], ["Pu", "4h", 0, 0.255, 0.5], ["Pu", "4i", 0.2752, 0, 0.5472], ["S", "4i", 0, 0, 0.311], ["S", "4i", 0.4683, 0, 0.2787], ["S", "8j", 0.2299, 0.2294, 0.2939]], "relaxed_in": "r²SCAN+rVV10", "starting_structure": "a calculated one from the Alexandria database"}, "ground_state": {"method": "r²SCAN+rVV10", "program": "dft", "energy_above_hull_meV_per_atom": 114}, "notes_on_the_results": {"notes": ["By their coarse meshes of k-points, the list's energies can be several meV off.", "The magnetic order is undecided, since the lowest states are too close to rank with confidence. One of them has opposed spins and no net moment, and the values are for another.", "This is the lowest state found from 23 collinear starts. The list's distances and energies, per Pu, are from rougher runs with fewer k-points, on the structure to which parallel spins first relaxed. With the two compared states relaxed and with the full k-points, the best other state lies 0.2 meV per Pu higher. The best other state turns over less often than the simplest orders do, as with two layers up and two down, or unevenly, as with one spin in four. Against parallel spins, the lowest of the simplest lies at +20 meV per Pu in the rougher runs. The list leaves out further states, from +17.5 up.", "Parallel spins gain 9.2 meV per Pu by a distortion that changes the crystal's symmetry, to which an opposed order led, and the comparison allows for that. Much of that gain may come from another filling of the f orbitals, and not from the atoms' moves.", "A distortion to a lower symmetry shifts atoms by up to 0.01 Å, which is averaged out in the structure that is given.", "It is a half-metal, with its gap in the minority spin. r²SCAN puts the filled 5f levels of plutonium too high and the empty ones too low, which can close a gap, and then makes its magnetic order and spin polarisation unreliable."]}}